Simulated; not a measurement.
{"formula": "Nb3Pb", "space_group": "Pm-3n", "property": "relaxed structure and ground state", "method": {"name": "BLYP", "program": "dft", "in_general": "The crystal is relaxed with density functional theory in a plane-wave PAW code, using BLYP, a GGA functional, with spin. DFT starts from a learned potential's guess (PET-MAD or PET-OMat) where that lies near the starting structure, and from the starting structure too where the guess goes far. A few collinear magnetic orders are tried wherever a moment survives, and the relaxation keeps the starting symmetry unless such an order lowers it. All this is at 0 K, for perfectly ordered crystals, without zero-point energy, spin–orbit coupling, a Hubbard U or long-range dispersion forces."}, "structure": {"cell": {"a": 5.452}, "sites": [["Nb", "6c", 0.25, 0, 0.5], ["Pb", "2a", 0, 0, 0]], "relaxed_in": "BLYP", "starting_structure": "a measured one from the Crystallography Open Database", "before_relaxation": {"space_group": "Pm-3n", "cell": {"a": 5.27}, "sites": [["Nb", "6c", 0.25, 0, 0.5], ["Pb", "2a", 0, 0, 0]]}}, "values": {"volume_Å3_per_atom": 20.25, "density_g_per_cm3": 9.96, "formation_energy_eV_per_atom": 0.205, "band_gap_eV": 0.0, "magnetic_order": "none"}, "measured": ["Measured at an unlisted temperature: a = 5.270 Å (Monatshefte für Chemie 94, 473, 1963; COD 1523834). The relaxed volume is 10.7% larger."], "notes_on_the_results": {"notes": ["Relaxed Nb₃Pb: space group Pm-3n, 8 atoms in the primitive cell, 20.25 Å³ per atom, 9.96 g/cm³", "Neighbours: Nb has 10 Nb (2 at 2.73 and 8 at 3.34 Å) and 4 Pb at 3.05 Å. Pb has 12 Nb at 3.05 Å [icosahedron].", "Formation energy: 0.205 eV per atom, from bcc Nb (space group Im-3m) and fcc Pb (space group Fm-3m).", "Magnetism: no moments. No lower state came from starting with parallel or opposed spins.", "Band gap (BLYP): none, so it is a metal. The density of states at the Fermi level, averaged over about 0.1 eV, is 1.86 per eV per atom."]}, "run_times": {"this_calculation": ["BLYP single point, 10 runs: from 6 s (8 atoms, 256 k-points, spin-polarised, light settings) to 37 s (16 atoms, 128 k-points, spin-polarised, light settings) on 4 vCPUs, summing to 2.8 min.", "BLYP single point (16 atoms, 128 k-points, spin-polarised, light settings): 5 s on 16 vCPUs (AMD EPYC).", "BLYP relaxation (8 atoms, 256 k-points, 4 steps): 18 s on 4 vCPUs (Intel Xeon).", "BLYP single point with band energies, 2 runs (8 atoms, 7×7×7 k-mesh, bands at 68 k-points): 7 to 21 s each on 4 vCPUs.", "Together these used 16 vCPU-minutes."]}}